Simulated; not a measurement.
{"formula": "LaPt2Cu", "space_group": "R-3m", "property": "orbital make-up of the electronic states", "method": {"name": "r²SCAN, with Löwdin's projections of the states", "program": "our DFT code", "known_error": "In our tests on 61 crystals, our DFT code and VASP agreed within 0.05 eV on a centre and 1 point on a share nine times in ten, but another choice of orbitals often changes a share by 10 to 60% of itself, and typically moves a centre by 0.1 eV, or by 0.3 for an early metal's d and 0.7 for a metal's p."}, "notes": ["Our DFT code projects the states on free atoms' orbitals, made orthogonal by Löwdin's method, and our own script averages over energy, so counts and shares are approximate.", "A shell's centre is the mean energy of the middle 80% of its filled states, over all its element's atoms, and its marks are the means around their 10% and 90% points. Its count includes its share of the bonds, so a formally empty shell has one too.", "Energies are from the Fermi level, and states are counted down to −12 eV, or −17 for La 5d. A shell may have gaps between its marks, so its centre is a mean and needn't be a level. Weight in a distant band can pull a mark far out, and the centre too.", "Densities of states are of both spins, and are converged to about 5%, except beside narrow peaks and in dips. Those at the Fermi level are averaged over about 0.1 eV, so beside a steep edge they take in its tail.", "The rest of the states lies in shells that aren't named, such as most elements' outer s, or in no orbital, as between the atoms. Most metals' empty p shells aren't projected on, so their neighbours' counts and shares take in part of that weight.", "The d shell of La is wide enough to take in part of the neighbours' states, so its weight in the filled states and at the Fermi level can be too high.", "The f shell of La is empty in the free atom, so its count is mixed in from other states, and its weight in the filled states and at the Fermi level depends much on the projection.", "These states are calculated without spin–orbit coupling, which would split Pt 5d."], "values": {"filled_shells": {"La 5d": {"electrons_per_atom": 2.0, "centre_eV": -2.78, "lower_mark_eV": -5.5, "upper_mark_eV": -0.4}, "La 4f": {"electrons_per_atom": 0.2, "centre_eV": -2.2, "lower_mark_eV": -4.5, "upper_mark_eV": -0.5}, "Pt 5d": {"electrons_per_atom": 9.1, "centre_eV": -3.01, "lower_mark_eV": -4.9, "upper_mark_eV": -1.1}, "Cu 3d": {"electrons_per_atom": 9.7, "centre_eV": -2.51, "lower_mark_eV": -4.2, "upper_mark_eV": -1.3}}, "states_at_the_fermi_level_per_eV_per_atom": 0.43, "mean_states_per_eV_per_atom_in_ranges_from_the_fermi_level": {"−1.5 to 0 eV": 1.0, "−0.3 to 0 eV": 0.5, "0 to 0.3 eV": 0.38, "0 to 1.5 eV": 0.43}, "shares_at_the_fermi_level_percent": {"La 5d": 29, "Pt 5d": 24, "Cu 3d": 12, "La 4f": 3, "the rest": 33}, "states_at_the_fermi_level_per_eV_per_atom_of_its_element": {"La 5d": 0.49, "La 4f": 0.046, "Pt 5d": 0.2, "Cu 3d": 0.2}}, "structure": {"cell": {"a": 4.361, "c": 14.733}, "sites": [["La", "3a", 0, 0, 0], ["Pt", "6c", 0, 0, 0.206], ["Cu", "3b", 0, 0, 0.5]], "relaxed_in": "r²SCAN", "starting_structure": "a calculated one from the Alexandria database"}, "ground_state": {"method": "r²SCAN", "program": "our DFT code", "energy_above_hull_meV_per_atom": 101, "magnetic_order": "none"}, "notes_on_the_results": {"notes": ["Within 1.5 eV of the Fermi level the density of states, per eV and atom and averaged over about 0.1 eV, is highest (2.02) at −1.40 eV. Within 1.5 eV of the Fermi level it is lowest (0.36) at +0.40 eV.", "The remaining notes are on the crystal's structure and ground state.", "Another structure of this formula, one from Alexandria in space group R-3m too but with its atoms arranged differently, lies 75 meV per atom below the crystal."]}, "run_times": {"this_property": ["Our DFT code, r²SCAN single point with density of states (4 atoms, 10×10×10 k-mesh, 18×18×18 k-mesh for the density of states): 52 s on 4 vCPUs (Intel Xeon)."]}}